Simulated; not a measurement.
{"formula": "C13H12O2S2", "space_group": "P2_1", "property": "orbital make-up of the electronic states", "method": {"name": "r²SCAN+rVV10, with Löwdin's projections of the states", "program": "our DFT code", "known_error": "In our tests on 61 crystals, our DFT code and VASP agreed within 0.05 eV on a centre and 1 point on a share nine times in ten, but another choice of orbitals often changes a share by 10 to 60% of itself, and typically moves a centre by 0.1 eV, or by 0.3 for an early metal's d and 0.7 for a metal's p."}, "notes": ["Our DFT code projects the states on free atoms' orbitals, made orthogonal by Löwdin's method, and our own script averages over energy, so counts and shares are approximate.", "A shell's centre is the mean energy of the middle 80% of its filled states, over all its element's atoms, and its marks are the means around their 10% and 90% points. Its count includes its share of the bonds, so a formally empty shell has one too.", "What a shell has below the lowest energy that is counted, as in the 2s bands of N, O and F, is left out, so its count can be short.", "Energies are from the valence-band top, and states are counted down to −12 eV. A shell may have gaps between its marks, so its centre is a mean and needn't be a level. Weight in a distant band can pull a mark far out, and the centre too.", "The shares of the highest filled and the lowest empty state are means over any states that are degenerate with them. Those within 0.3 eV can differ, since a flatter band nearby can outweigh that state.", "The rest of the states lies in shells that aren't named, such as most elements' outer s, or in no orbital, as between the atoms.", "The remaining notes are on the crystal's structure and ground state.", "In a crystal of molecules, the gap in r²SCAN+rVV10 was typically 35 to 45% narrower than by G₀W₀ in our tests."], "structure": {"cell": {"a": 7.639, "b": 5.272, "c": 14.466, "beta": 103.98}, "sites": [["C", "2a", 0.0355, 0.0053, 0.2816], ["C", "2a", 0.1252, 0.7792, 0.2492], ["C", "2a", 0.1587, 0.5, 0.7266], ["C", "2a", 0.1616, 0.5093, 0.0286], ["C", "2a", 0.1667, 0.515, 0.9333], ["C", "2a", 0.2314, 0.6488, 0.6659], ["C", "2a", 0.2427, 0.311, 0.0867], ["C", "2a", 0.2547, 0.3231, 0.8954], ["C", "2a", 0.2815, 0.3404, 0.7972], ["C", "2a", 0.2803, 0.9454, 0.5279], ["C", "2a", 0.3271, 0.1159, 0.0489], ["C", "2a", 0.335, 0.1232, 0.9541], ["C", "2a", 0.4611, 0.9171, 0.597], ["H", "2a", 0.0317, 0.6429, 0.2077], ["H", "2a", 0.1987, 0.6807, 0.3134], ["H", "2a", 0.0952, 0.6619, 0.0568], ["H", "2a", 0.1071, 0.674, 0.8894], ["H", "2a", 0.2417, 0.3083, 0.1616], ["H", "2a", 0.2248, 0.8389, 0.2108], ["H", "2a", 0.2547, 0.138, 0.5007], ["H", "2a", 0.2641, 0.8161, 0.4674], ["H", "2a", 0.388, -0.0409, 0.0937], ["H", "2a", 0.4046, -0.0238, 0.9247], ["H", "2a", 0.429, 0.4006, 0.4387], ["H", "2a", 0.4874, 0.0716, 0.6486], ["O", "2a", 0.1298, 0.1814, 0.3226], ["O", "2a", 0.4159, 0.2412, 0.7794], ["S", "2a", 0.1064, 0.8751, 0.5908], ["S", "2a", 0.4562, 0.623, 0.6618]], "relaxed_in": "r²SCAN+rVV10", "starting_structure": "a measured one from the Crystallography Open Database"}, "values": {"filled_shells": {"C 2p": {"electrons_per_atom": 2.8, "centre_eV": -4.87, "lower_mark_eV": -9.1, "upper_mark_eV": -1.1}, "H 1s": {"electrons_per_atom": 0.7, "centre_eV": -5.41, "lower_mark_eV": -9.5, "upper_mark_eV": -2.9}, "O 2p": {"electrons_per_atom": 4.6, "centre_eV": -3.31, "lower_mark_eV": -6.7, "upper_mark_eV": -0.3}, "S 3p": {"electrons_per_atom": 3.8, "centre_eV": -2.85, "lower_mark_eV": -7.0, "upper_mark_eV": -0.4}}, "shares_within_0.3_eV_of_the_valence_band_top_percent": {"O 2p": 42, "C 2p": 32, "S 3p": 23, "H 1s": 1, "the rest": 2}, "shares_within_0.3_eV_of_the_conduction_band_bottom_percent": {"C 2p": 62, "S 3p": 16, "O 2p": 15, "H 1s": 1, "the rest": 6}, "shares_of_the_highest_filled_state_percent": {"O 2p": 58, "C 2p": 23, "S 3p": 14, "H 1s": 1, "the rest": 3}, "shares_of_the_lowest_empty_state_percent": {"C 2p": 60, "S 3p": 19, "O 2p": 14, "H 1s": 1, "the rest": 6}}, "ground_state": {"method": "r²SCAN+rVV10", "program": "our DFT code", "energy_above_hull_meV_per_atom": 184, "magnetic_order": "none"}, "notes_on_the_results": {"notes": ["The remaining notes are on the crystal's structure and ground state.", "Its volume ends 8% smaller than in the measured structure from which it began. The calculation leaves out thermal and zero-point expansion."]}, "run_times": {"this_property": ["Our DFT code, r²SCAN+rVV10 single point with density of states (58 atoms, 60 k-points, 352-point k-mesh for the density of states): 3.9 min on 16 vCPUs (Intel Xeon)."]}}